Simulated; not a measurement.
{"formula": "Y2Ge2O7", "space_group": "P4_32_12", "property": "vacancy", "of": {"defect": "Y vacancy", "charge": 0}, "method": {"name": "r²SCAN supercell, relaxed in a fixed cell", "program": "dft", "known_error": "In 25 pure metals the vacancy's energy was 0.3 eV from the measured one on average and up to 1.1 eV off, and five vacancies other than O's in compounds with a gap were 0.2 to 1.1 eV too low; no alloy or metallic compound was checked, and of magnetic compounds only two oxides, whose O vacancies were 0.3 and 0.9 eV too high."}, "notes": ["Those differ slightly, which adds to the error of any difference between the runs, and can by itself fail a check.", "It is in a supercell of 88 atoms that repeats every 9.6 Å.", "In the compound the chemical potential of Y is at most its element's, and wherever it is lower, the vacancy costs less by as much.", "Only the neutral defect was calculated, though in a crystal with a gap a charged one may cost less.", "The remaining notes are on the crystal's structure and ground state.", "A real form can lie above another if it is made at high pressure or temperature. DFT can also misrank two forms, as r²SCAN puts rutile above anatase, and hcp Co above bcc.", "The gap in r²SCAN is typically 20 to 30% too narrow, by our tests."], "caution": "Some of these results are doubtful; see the notes after them.", "values": {"formation_energy_with_its_atom_put_in_its_element_eV": 15.05, "the_same_with_no_atom_moved_eV": 17.01, "element_as": "hcp Y (space group P6_3/mmc, ferromagnetic in r²SCAN, unlike the real metal; the moments lower that metal by about 40 meV per Y atom)", "change_of_net_moment_muB": 1.0}, "structure": {"cell": {"a": 6.814, "c": 12.411}, "sites": [["Y", "8b", 0.1243, 0.3527, 0.385], ["Ge", "8b", 0.0993, 0.1527, 0.8696], ["O", "4a", 0.196, 0.196, 0], ["O", "8b", 0.0313, 0.077, 0.6264], ["O", "8b", 0.0627, 0.6619, 0.3214], ["O", "8b", 0.143, 0.3151, 0.205]], "relaxed_in": "r²SCAN", "starting_structure": "a measured one from the Crystallography Open Database"}, "ground_state": {"method": "r²SCAN", "program": "dft", "energy_above_hull_meV_per_atom": 8, "magnetic_order": "none"}, "notes_on_the_results": {"notes": ["Relaxing moves the nearest atoms: 7 O by between 0.24 Å inwards and 0.32 Å outwards. That counts only the distance from the site, and the whole move is up to 1.11 Å. The distances that shorten by 0.4 Å or more, to under 3.6 Å, are 1 O–O from 3.02 to 1.47 Å, 1 O–Y from 4.29 to 3.54 Å, 1 Ge–O from 3.68 to 2.76 Å, 1 Ge–O from 3.90 to 2.78 Å, 1 Ge–O from 3.80 to 3.30 Å, 1 O–O from 3.02 to 2.51 Å and 3 more, which may include new bonds.", "The crystal's gap in r²SCAN is 4.69 eV, and the vacancy leaves 2.0 electrons in it, about 0.4 eV above the valence band, and 1.0 empty states in it, about 0.9 eV above the valence band, and 2.0 empty states in it, about 4.1 eV above the valence band. Further filled levels lie up to about 0.3 eV above the valence band.", "Many real oxides, nitrides and halides trap a hole on one or two anions beside a cation's vacancy, and a functional without exact exchange tends to spread it. So such a vacancy's empty levels may lie much deeper in the gap, and nothing here shows that it is a shallow acceptor.", "A learned potential (PET-OMat) gave DFT its first guess. It also pushed the atoms around this vacancy to look for other minima, and found nine low ones, of which DFT took the five lowest. One of those led DFT to the form that counts. Such a search can miss a still lower one. Four further starting structures for DFT had a new bond between two of the vacancy's anions. Those gave no clearly lower form. Also relaxed: the same site from another pushed guess, 0.26 eV higher (its largest move is O's 1.05 Å, its shortest new contact is O–O at 1.47 Å and its highest filled level lies about 0.7 eV above the valence band); the same site from another pushed guess, 0.57 eV higher (its largest move is O's 1.26 Å, its shortest new contact is O–O at 1.47 Å and its highest filled level lies about 0.3 eV above the valence band); the same site from its first guess, 0.64 eV higher (its largest move is O's 0.36 Å); the same site from a starting structure with bonded anions, 1.03 eV higher; the same site from a starting structure with bonded anions, 1.29 eV higher.", "The remaining notes are on the crystal's structure and ground state.", "The crystal lies 8 meV per atom above another structure of this formula, one from the Materials Project in space group Fd-3m."]}, "run_times": {"this_property": ["The learned potential PET-OMat, relaxations of a supercell with a vacancy (87 atoms, 1 defect position): 3.0 min on 16 vCPUs (AMD EPYC).", "r²SCAN relaxation in a fixed cell, 23 runs (4 k-points): from 29 s (88 atoms, 6 steps) to 2.4 min (87 atoms, spin-polarised, 13 steps) on 16 vCPUs (AMD EPYC), summing to 28 min.", "r²SCAN single point, 26 runs: from 21 s (44 atoms, 54 k-points) to 3.2 min (87 atoms, 3×3×3 k-mesh, spin-polarised) on 16 vCPUs (AMD EPYC), summing to 20 min.", "r²SCAN single point (44 atoms, 8 k-points): 19 s on 4 vCPUs (AMD EPYC).", "r²SCAN single point, 3 runs (87 atoms, 4 k-points, spin-polarised): 86 s to 1.9 min each on 16 vCPUs (AMD EPYC), summing to 4.9 min.", "Together these used 15 vCPU-hours.", "Its runs, timed or not, include those on the perfect crystal, but not any shared ones behind its element's energy."]}}